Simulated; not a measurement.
{"formula": "Ca5PaN5", "space_group": "C2/m", "property": "orbital make-up of the electronic states", "method": {"name": "r²SCAN, with Löwdin's projections of the states", "program": "our DFT code", "known_error": "In our tests on 61 crystals, our DFT code and VASP agreed within 0.05 eV on a centre and 1 point on a share nine times in ten, but another choice of orbitals often changes a share by 10 to 60% of itself, and typically moves a centre by 0.1 eV, or by 0.3 for an early metal's d and 0.7 for a metal's p."}, "notes": ["Our DFT code projects the states on free atoms' orbitals, made orthogonal by Löwdin's method, and our own script averages over energy, so counts and shares are approximate.", "A shell's centre is the mean energy of the middle 80% of its filled states, over all its element's atoms, and its marks are the means around their 10% and 90% points. Its count includes its share of the bonds, so a formally empty shell has one too.", "What a shell has below the lowest energy that is counted, as in the 2s bands of N, O and F, is left out, so its count can be short.", "Energies are from the valence-band top, and states are counted down to −12 eV. A shell may have gaps between its marks, so its centre is a mean and needn't be a level. Weight in a distant band can pull a mark far out, and the centre too.", "In reality the 5f states of Pa are much changed by spin–orbit coupling and by correlation, which are left out, so their figures are only a rough guide.", "The shares of the highest filled and the lowest empty state are means over any states that are degenerate with them. Those within 0.3 eV can differ, since a flatter band nearby can outweigh that state.", "The rest of the states lies in shells that aren't named, such as most elements' outer s, or in no orbital, as between the atoms. At the lowest empty state it is so large that the named shells are a poor description. Most metals' empty p shells aren't projected on, so their neighbours' counts and shares take in part of that weight.", "The empty d shell of Ca is projected on for the shares, and not for the counts.", "The d shells of Ca and Pa are wide enough to take in part of the neighbours' states, so their weight in the filled states can be too high.", "The remaining notes are on the crystal's structure and ground state.", "Few compounds of Pa have been made, so a missing competing phase is likelier than usual.", "With spin–orbit coupling a gap in r²SCAN is usually too narrow, so it needn't be nearer the real one than the gap without."], "caution": "The crystal's structure or ground state is in some doubt; see the notes after the results.", "structure": {"cell": {"a": 11.351, "b": 4.898, "c": 6.973, "beta": 108.49}, "sites": [["Ca", "2a", 0, 0, 0], ["Ca", "4i", 0.3084, 0, 0.1728], ["Ca", "4i", 0.3224, 0, 0.6429], ["Pa", "2c", 0, 0, 0.5], ["N", "2d", 0, 0.5, 0.5], ["N", "4i", 0.1472, 0, 0.3342], ["N", "4i", 0.1556, 0, 0.8152]], "relaxed_in": "r²SCAN", "starting_structure": "a calculated one from the Alexandria database"}, "values": {"filled_shells": {"Pa 6d": {"electrons_per_atom": 2.1, "centre_eV": -2.21, "lower_mark_eV": -3.0, "upper_mark_eV": -1.2}, "Pa 5f": {"electrons_per_atom": 1.6, "centre_eV": -1.07, "lower_mark_eV": -4.3, "upper_mark_eV": -0.3}, "N 2p": {"electrons_per_atom": 4.5, "centre_eV": -1.36, "lower_mark_eV": -2.6, "upper_mark_eV": -0.5}}, "shares_within_0.3_eV_of_the_valence_band_top_percent": {"N 2p": 69, "Pa 5f": 17, "Ca 3d": 6, "Pa 6d": 1, "the rest": 7}, "shares_within_0.3_eV_of_the_conduction_band_bottom_percent": {"Ca 3d": 45, "N 2p": 13, "Pa 5f": 3, "the rest": 38}, "shares_of_the_highest_filled_state_percent": {"N 2p": 71, "Pa 5f": 19, "Ca 3d": 2, "the rest": 7}, "shares_of_the_lowest_empty_state_percent": {"Ca 3d": 46, "N 2p": 7, "the rest": 46}}, "ground_state": {"method": "r²SCAN", "program": "our DFT code", "energy_above_hull_meV_per_atom": 33, "magnetic_order": "none"}, "notes_on_the_results": {"notes": ["The remaining notes are on the crystal's structure and ground state.", "In r²SCAN, a gap as narrow as this crystal's is often half the real one, or less.", "Spin–orbit coupling takes the ground state's density of states at the Fermi level from 0.00 to 0.04 per eV per atom."]}, "run_times": {"this_property": ["Our DFT code, r²SCAN single point with density of states, 2 runs (11 atoms, 245 k-points, 1,521-point k-mesh for the density of states): 40 to 45 s each on 16 vCPUs (Intel Xeon).", "Of these, the runs added for the analysis of the shells (methods run: r²SCAN) used 11 vCPU-minutes.", "Of these, the runs added for the analysis of the band edges (methods run: r²SCAN) used 12 vCPU-minutes.", "A calculation may also rest on runs that weren't added for it."]}}